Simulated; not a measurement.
{"formula": "Rb4CaU3S12", "space_group": "Im-3m", "property": "refractive index and optical absorption", "method": {"name": "r²SCAN with spin–orbit coupling, by independent particles, with the shift that would give HSE06's gap without the coupling, and without excitons, local fields or phonons", "program": "dft", "known_error": "In our tests it missed 15 measured gaps of compounds of Tl, Pb or Bi by 0.4 eV on average, mostly too low, and eight refractive indices were 4% too high."}, "notes": ["Each transition is smeared by 0.1 eV, which limits how well an onset is placed.", "The remaining notes are on the crystal's structure and ground state.", "The ground state's two gaps alone don't show whether spin–orbit coupling has inverted the bands.", "With spin–orbit coupling a gap in r²SCAN+rVV10 is usually too narrow, unless the bands are inverted, so it needn't be nearer the real one than the gap without."], "caution": "Some of these results are doubtful; see the notes after them.", "structure": {"cell": {"a": 10.358}, "sites": [["Rb", "8c", 0.25, 0.25, 0.25], ["Ca", "2a", 0, 0, 0], ["U", "6b", 0, 0.5, 0.5], ["S", "12d", 0.25, 0, 0.5], ["S", "12e", 0.2647, 0, 0]], "relaxed_in": "r²SCAN+rVV10", "starting_structure": "a calculated one from the Alexandria database"}, "values": {"refractive_index_at_long_wavelengths": 3.04, "electronic_permittivity": 9.23, "refractive_index_at_589_nm": 2.53, "abbe_number": null, "onset_of_direct_absorption_at_1_per_μm_eV": 1.0, "onset_above_band_gap_eV": 0.04, "onset_of_direct_absorption_at_10_per_μm_eV": 1.1, "direct_absorption_at_589_nm_per_μm": 23, "efficiency_of_an_ideal_solar_cell_0.5_μm_thick_by_direct_absorption_percent": 29.5}, "ground_state": {"method": "r²SCAN+rVV10", "program": "dft", "energy_above_hull_meV_per_atom": 62, "magnetic_order": "none"}, "notes_on_the_results": {"notes": ["Every transition is moved up by 0.65 eV, which without the coupling would make the least direct gap 1.30 eV, as in HSE06. The coupling narrows r²SCAN's least direct gap by 0.31 eV, to 0.35 eV, which the shift makes 1.00 eV. It narrows r²SCAN's band gap by 0.32 eV, and the same change turns the 1.27 eV in HSE06 into 0.95 eV. The calculated cell is nearly 4 copies of a smaller one, whose bands it folds together, so the least direct gap here may be an indirect gap of that smaller cell.", "Up to 8 eV, the mean ε₂, smoothed by 0.1 eV, has peaks of 8.9 at 1.2 eV, 5.5 at 4.7 eV and 3.5 at 7.0 eV.", "Light of 589 nm lies above the direct gap, so the index there is the real part of a complex one, which we haven't tested and which can change fast with the wavelength. The index doesn't rise from 656 nm to 486, where it is 2.64 and 2.33, so it has no Abbe number.", "Sunlight (AM1.5G) offers 50.8 mA/cm² above the band gap of 0.95 eV, of which a film 500 nm thick on a mirror, with no reflection at its front, absorbs 48.4. With only the radiative loss of a perfect absorber with that gap, a film's efficiency would be 29.5%. That is as uncertain as the absorption near the edge.", "Without the coupling, by the same functional and shift, absorption would reach 1 per μm at 1.30 eV, which is 0.03 eV above its band gap of 1.27 eV; at 589 nm the absorption would be 33 per μm and the index 2.16; a film's efficiency would be 32.0%.", "With an empty 5f shell, the real absorption can begin far under HSE06's gap. UO₃'s begins about 1 eV under it (Wei et al., Chem. Sci. 16, 6744, 2025), and uranyl salts absorb from 2.5 eV (Skrodzki et al., Sci. Rep. 8, 11629, 2018), though our HSE06 gives UO₂F₂ a gap of 5.0 eV. The shift exceeds the unshifted direct gap with the coupling, so the strength of the absorption near the edge is uncertain. r²SCAN misplaces the f levels of uranium, so the transitions from or to them are unreliable.", "HSE06's own gap with the coupling is 0.82 eV, where this spectrum takes 0.95.", "The remaining notes are on the crystal's structure and ground state.", "At its size, the gap in r²SCAN+rVV10 is typically 20 to 40% too narrow, by our tests, and can be under half the real one."]}, "run_times": {"this_property": ["r²SCAN single point, 2 runs (20 atoms): 5 s (3×3×3 k-mesh) and 10 s (5×5×5 k-mesh) on 4 vCPUs (AMD EPYC).", "r²SCAN single point with band energies (20 atoms, 4×4×4 k-mesh, bands at 20 k-points): 12 s on 16 vCPUs (Intel Xeon).", "r²SCAN single point with band energies (20 atoms, 4×4×4 k-mesh, bands at 4 k-points): 12 s on 4 vCPUs (AMD EPYC).", "HSE06 single point with band energies (20 atoms, 3×3×3 k-mesh, bands at 3 k-points): 68 s on 16 vCPUs (AMD EPYC).", "r²SCAN+SOC single point with band energies (20 atoms, 3×3×3 k-mesh, with a search for the band edges over many further k-points): 19 s on 16 vCPUs (Intel Xeon).", "r²SCAN+SOC ground state and band symmetries (20 atoms, 4×4×4 k-mesh): 2.0 min on 16 vCPUs (Intel Xeon).", "r²SCAN+SOC single point with independent-particle optics (20 atoms, 4×4×4 k-mesh, 16×16×16 k-mesh for the optics, 280 empty bands): 49 min on 32 vCPUs (AMD EPYC).", "r²SCAN single point with independent-particle optics (20 atoms, 4×4×4 k-mesh, 16×16×16 k-mesh for the optics, 220 bands): 1.7 min on 16 vCPUs (Intel Xeon).", "r²SCAN single point with independent-particle optics (20 atoms, 4×4×4 k-mesh, 220 bands, k·p interpolation between the k-points): 1.9 min on 4 vCPUs (Intel Xeon).", "Together these used 28 vCPU-hours."]}}